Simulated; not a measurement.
{"formula": "AuSn", "space_group": "Fddd", "property": "electric field gradients and quadrupole couplings", "method": {"name": "r²SCAN", "program": "dft", "known_error": "These runs use's own PAW data, which differ from the ground state's."}, "notes": ["The gradients are for atoms at rest. Vzz is the tensor's principal value of largest size. A coupling is the size of eQVzz/h, for the isotope's tabulated quadrupole moment Q (Stone, IAEA, INDC(NDS)-0833, 2021).", "Spin–orbit coupling is left out, which can move the gradients at and beside Au and Sn. In our tests it moved some heavy elements' by next to nothing, and Bi's in Bi₂Se₃ by over half."], "caution": "Some of these results are doubtful; see the notes after them.", "values": {"sites": {"Au": {"Vzz_1e21_V_per_m2": 10.8, "asymmetry": 0.17, "Vzz_axis": "at 74° to its shortest bond (to Sn)", "isotope": "197Au", "quadrupole_coupling_size_MHz": 143, "highest_NQR_line_MHz": 71.6}, "Sn": {"Vzz_1e21_V_per_m2": 5.3, "asymmetry": 0.52}}}, "structure": {"origin_choice": 2, "cell": {"a": 7.24, "b": 8.652, "c": 11.459}, "sites": [["Au", "16e", 0.3297, 0.125, 0.125], ["Sn", "16f", 0.125, 0.4118, 0.125]], "relaxed_in": "r²SCAN", "starting_structure": "a calculated one from the Alexandria database"}, "ground_state": {"method": "r²SCAN", "program": "dft", "energy_above_hull_meV_per_atom": 41, "magnetic_order": "none"}, "notes_on_the_results": {"notes": ["At Au, a coarser mesh of k-points changes the gradient by 5%.", "By Löwdin's projections in the DFT code, Au's d orbitals hold 9.63 electrons, and dxy + dx²−y² − (dxz + dyz)/2 − dz² is −0.02, with z along the axis of Vzz. These counts move charge from anions to cations, so they compare only between sites with like neighbours, and to about 0.03 electron. A positive imbalance makes Vzz more positive, but uneven p orbitals, which aren't counted, often outweigh it.", "The gradient at Au is less sure than the known error says. Those of linear gold(I) were 11 to 38% too small, and those of square-planar gold(III) up to 1.9 mm/s off, most of all where the measured one is near zero.", "At Sn, a coarser mesh of k-points may change the gradient by up to a quarter, or by 0.04 × 10²¹ V/m² where it is small.", "The remaining notes are on the crystal's structure and ground state.", "The crystal lies 41 meV per atom above another structure of this formula, a measured one (COD 1510301) in space group P6_3/mmc."]}, "run_times": {"this_property": ["r²SCAN single point with electric field gradients (8 atoms, 2,304 k-points): 2.4 min on 4 vCPUs (Intel Xeon).", "r²SCAN single point with electric field gradients on a coarser k-mesh as a check (8 atoms, 1,152 k-points): 39 s on 4 vCPUs (Intel Xeon).", "r²SCAN single point (8 atoms, 576 k-points): 40 s on 4 vCPUs (AMD EPYC).", "Together these used 15 vCPU-minutes."]}}